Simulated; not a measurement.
{"formula": "C4HN5", "space_group": "P2_1/c", "property": "refractive index and optical absorption", "method": {"name": "r²SCAN+rVV10 by independent particles, moved to HSE06's gap, without excitons, local fields, phonons or spin–orbit coupling", "program": "dft", "known_error": "In our tests on three crystals of molecules or rare-gas atoms the refractive index was 6 to 9% too high, partly because their relaxed cells are denser than the measured ones."}, "notes": ["Local fields, which are strong in a molecule or a molecular ion, would lower the index most along its bonds, and can halve the birefringence.", "The onsets rest on HSE06's gap, which is too narrow in such crystals, and leave out excitons, which lower a real edge and so take back much of that error, or reverse it. In our two tests, that gap lay 0.3 and 0.4 eV above the measured edge of absorption.", "Coordinates of k are in the reciprocal axes of the conventional cell.", "The remaining notes are on the crystal's structure and ground state.", "In a crystal of molecules, the gap in r²SCAN+rVV10 was typically 35 to 45% narrower than by G₀W₀ in our tests."], "values": {"refractive_index_at_long_wavelengths": 1.79, "electronic_permittivity": 3.22, "refractive_index_at_589_nm": 1.84, "refractive_index_at_589_nm_by_polarisation": {"along b": 1.59, "at 11° from a": 1.87, "at 15° from c": 2.03}, "birefringence_at_long_wavelengths": 0.405, "birefringence_at_589_nm": 0.44, "abbe_number": 25, "onset_of_direct_absorption_at_1_per_μm_eV": 5.2, "onset_above_band_gap_eV": 0.1, "onset_of_direct_absorption_at_10_per_μm_eV": 5.31, "direct_absorption_at_589_nm_per_μm": 0, "efficiency_of_an_ideal_solar_cell_0.5_μm_thick_by_direct_absorption_percent": 0.0}, "structure": {"cell": {"a": 5.981, "b": 10.77, "c": 7.503, "beta": 93.9}, "sites": [["C", "4e", 0.0213, 0.1514, 0.3195], ["C", "4e", 0.1801, 0.7074, 0.2491], ["C", "4e", 0.1972, 0.0955, 0.2319], ["C", "4e", 0.2278, 0.0811, 0.0484], ["H", "4e", 0.3504, 0.0689, 0.6281], ["N", "4e", 0.0732, 0.1439, 0.4957], ["N", "4e", 0.2519, 0.0704, 0.8978], ["N", "4e", 0.2672, 0.0869, 0.5071], ["N", "4e", 0.3456, 0.7475, 0.8045], ["N", "4e", 0.3506, 0.0552, 0.3568]], "relaxed_in": "r²SCAN+rVV10", "starting_structure": "a measured one from the Crystallography Open Database"}, "ground_state": {"method": "r²SCAN+rVV10", "program": "dft", "energy_above_hull_meV_per_atom": 453, "magnetic_order": "none"}, "notes_on_the_results": {"notes": ["Every transition is moved up by 0.91 eV, which makes the least direct gap 5.10 eV, as in HSE06. That is also its band gap.", "The transition across r²SCAN+rVV10's least direct gap, at the zone-boundary point k = (0.5, 0, 0), is forbidden or nearly so: its Kane energy 2|p|²/m is under 0.01 eV. The first transition at that point whose mean Kane energy is 1 eV or more lies 0.23 eV higher.", "Some polarisation reaches 1 per μm at 5.15 eV, and at 5.33 eV all of them do, a spread of 0.18 eV. The first polarisation lies at 37° from c and the last along b, 90° apart.", "Up to 12 eV, the mean ε₂, smoothed by 0.1 eV, has peaks of 7.3 at 6.2 eV and 5.4 at 9.0 eV.", "The remaining notes are on the crystal's structure and ground state.", "Its volume ends 5% smaller than in the measured structure from which it began. The calculation leaves out thermal and zero-point expansion."]}, "run_times": {"this_property": ["HSE06 single point with band energies (40 atoms, 12 k-points, bands at 6 k-points): 26 s on 16 vCPUs (Intel Xeon).", "r²SCAN+rVV10 single point with independent-particle optics (40 atoms, 36 k-points, 18-point k-mesh for the optics, 193 bands, k·p interpolation between the k-points): 17 s on 16 vCPUs (AMD EPYC).", "r²SCAN+rVV10 single point with independent-particle optics (40 atoms, 36 k-points, 1 k-point for the optics, 65 empty bands): 24 s on 16 vCPUs (AMD EPYC).", "Together these used 18 vCPU-minutes."]}}